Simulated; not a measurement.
{"formula": "C10H17NO3", "space_group": "P2_1", "property": "electric field gradients and quadrupole couplings", "method": {"name": "r²SCAN+rVV10", "program": "dft", "known_error": "In our tests on 74 crystals, 83 quadrupole couplings of various elements lay typically 10% from the measured ones, and within 25% four times in five, though small ones can be far off."}, "notes": ["The gradients are for atoms at rest. Vzz is the tensor's principal value of largest size. A coupling is the size of eQVzz/h, for the isotope's tabulated quadrupole moment Q (Stone, IAEA, INDC(NDS)-0833, 2021). A site's number counts its element's sites in the structure's order.", "Our tests had no ²H, and no ¹⁴N in a molecule. Where water or a CH₃, NH₃ or NH₄ group turns, a measured coupling is an average, and can be far smaller.", "The remaining notes are on the crystal's structure and ground state.", "In a crystal of molecules, the gap in r²SCAN+rVV10 was typically 35 to 45% narrower than by G₀W₀ in our tests."], "caution": "Some of these results are doubtful; see the notes after them.", "structure": {"cell": {"a": 5.653, "b": 7.84, "c": 11.24, "beta": 100.7}, "sites": [["C", "2a", 0.0257, 0, 0.3869], ["C", "2a", 0.1049, 0.3208, 0.0233], ["C", "2a", 0.1804, 0.4899, 0.2153], ["C", "2a", 0.1987, 0.5421, 0.5613], ["C", "2a", 0.2657, 0.3646, 0.5224], ["C", "2a", 0.2699, 0.2919, 0.6485], ["C", "2a", 0.2947, 0.3846, 0.1276], ["C", "2a", 0.4365, 0.7286, 0.7135], ["C", "2a", 0.4547, 0.4071, 0.7274], ["C", "2a", 0.4904, 0.4819, 0.0799], ["H", "2a", 0.0291, 0.7444, 0.9421], ["H", "2a", 0.0137, 0.4282, 0.9724], ["H", "2a", 0.0602, 0.0927, 0.3194], ["H", "2a", 0.0382, 0.4185, 0.2469], ["H", "2a", 0.0996, 0.6043, 0.1695], ["H", "2a", 0.1247, 0.3105, 0.4538], ["H", "2a", 0.1857, 0.9862, 0.4579], ["H", "2a", 0.1807, 0.6445, 0.495], ["H", "2a", 0.1871, 0.2425, 0.9618], ["H", "2a", 0.3131, 0.5302, 0.293], ["H", "2a", 0.2965, 0.1554, 0.6624], ["H", "2a", 0.3594, 0.8683, 0.2727], ["H", "2a", 0.3754, 0.0327, 0.8467], ["H", "2a", 0.4087, 0.5872, 0.023], ["H", "2a", 0.4244, 0.4128, 0.8204], ["H", "2a", 0.439, 0.3615, 0.4933], ["H", "2a", 0.4195, 0.8993, 0.9759], ["O", "2a", 0.0343, 0.3365, 0.6718], ["O", "2a", 0.333, 0.8573, 0.6685], ["O", "2a", 0.3925, 0.2239, 0.1855], ["N", "2a", 0.3954, 0.5717, 0.6646]], "relaxed_in": "r²SCAN+rVV10", "starting_structure": "a measured one from the Crystallography Open Database"}, "values": {"sites": {"C1": {"Vzz_1e21_V_per_m2": 3.89, "asymmetry": 0.19}, "C2": {"Vzz_1e21_V_per_m2": 0.57, "asymmetry": 0.26}, "C3": {"Vzz_1e21_V_per_m2": 0.84, "asymmetry": 0.32}, "C4": {"Vzz_1e21_V_per_m2": 2.85, "asymmetry": 0.39}, "C5": {"Vzz_1e21_V_per_m2": -0.81, "asymmetry": 0.76}, "C6": {"Vzz_1e21_V_per_m2": 3.69, "asymmetry": 0.38}, "C7": {"Vzz_1e21_V_per_m2": 4.91, "asymmetry": 0.05}, "C8": {"Vzz_1e21_V_per_m2": -2.21, "asymmetry": 0.81}, "C9": {"Vzz_1e21_V_per_m2": 3.27, "asymmetry": 0.18}, "C10": {"Vzz_1e21_V_per_m2": 0.65, "asymmetry": 0.83}, "H1": {"Vzz_1e21_V_per_m2": 2.81, "asymmetry": 0.03, "isotope": "2H", "quadrupole_coupling_size_MHz": 0.194, "highest_NQR_line_MHz": 0.147}, "H2": {"Vzz_1e21_V_per_m2": 2.8, "asymmetry": 0.03, "isotope": "2H", "quadrupole_coupling_size_MHz": 0.193, "highest_NQR_line_MHz": 0.146}, "H3": {"Vzz_1e21_V_per_m2": 2.68, "asymmetry": 0.05, "isotope": "2H", "quadrupole_coupling_size_MHz": 0.185, "highest_NQR_line_MHz": 0.141}, "H4": {"Vzz_1e21_V_per_m2": 2.73, "asymmetry": 0.03, "isotope": "2H", "quadrupole_coupling_size_MHz": 0.189, "highest_NQR_line_MHz": 0.143}, "H5": {"Vzz_1e21_V_per_m2": 2.82, "asymmetry": 0.02, "isotope": "2H", "quadrupole_coupling_size_MHz": 0.195, "highest_NQR_line_MHz": 0.147}, "H6": {"Vzz_1e21_V_per_m2": 2.81, "asymmetry": 0.01, "isotope": "2H", "quadrupole_coupling_size_MHz": 0.194, "highest_NQR_line_MHz": 0.146}, "H7": {"Vzz_1e21_V_per_m2": 2.64, "asymmetry": 0.07, "isotope": "2H", "quadrupole_coupling_size_MHz": 0.182, "highest_NQR_line_MHz": 0.14}, "H8": {"Vzz_1e21_V_per_m2": 2.72, "asymmetry": 0.05, "isotope": "2H", "quadrupole_coupling_size_MHz": 0.188, "highest_NQR_line_MHz": 0.143}, "H9": {"Vzz_1e21_V_per_m2": 2.81, "asymmetry": 0.04, "isotope": "2H", "quadrupole_coupling_size_MHz": 0.194, "highest_NQR_line_MHz": 0.147}, "H10": {"Vzz_1e21_V_per_m2": 2.84, "asymmetry": 0.02, "isotope": "2H", "quadrupole_coupling_size_MHz": 0.196, "highest_NQR_line_MHz": 0.148}, "H11": {"Vzz_1e21_V_per_m2": 2.65, "asymmetry": 0.05, "isotope": "2H", "quadrupole_coupling_size_MHz": 0.183, "highest_NQR_line_MHz": 0.14}, "H12": {"Vzz_1e21_V_per_m2": 2.63, "asymmetry": 0.05, "isotope": "2H", "quadrupole_coupling_size_MHz": 0.182, "highest_NQR_line_MHz": 0.139}, "H13": {"Vzz_1e21_V_per_m2": 2.83, "asymmetry": 0.02, "isotope": "2H", "quadrupole_coupling_size_MHz": 0.196, "highest_NQR_line_MHz": 0.148}, "H14": {"Vzz_1e21_V_per_m2": 2.81, "asymmetry": 0.03, "isotope": "2H", "quadrupole_coupling_size_MHz": 0.194, "highest_NQR_line_MHz": 0.147}, "H15": {"Vzz_1e21_V_per_m2": 2.75, "asymmetry": 0.06, "isotope": "2H", "quadrupole_coupling_size_MHz": 0.19, "highest_NQR_line_MHz": 0.145}, "H16": {"Vzz_1e21_V_per_m2": 2.74, "asymmetry": 0.02, "isotope": "2H", "quadrupole_coupling_size_MHz": 0.189, "highest_NQR_line_MHz": 0.143}, "H17": {"Vzz_1e21_V_per_m2": 2.82, "asymmetry": 0.02, "isotope": "2H", "quadrupole_coupling_size_MHz": 0.195, "highest_NQR_line_MHz": 0.147}, "O1": {"Vzz_1e21_V_per_m2": -19.5, "asymmetry": 0.86, "isotope": "17O", "quadrupole_coupling_size_MHz": 12.1, "highest_NQR_line_MHz": 3.27}, "O2": {"Vzz_1e21_V_per_m2": -13.1, "asymmetry": 0.59, "isotope": "17O", "quadrupole_coupling_size_MHz": 8.1, "highest_NQR_line_MHz": 2.29}, "O3": {"Vzz_1e21_V_per_m2": 16.3, "asymmetry": 0.51, "isotope": "17O", "quadrupole_coupling_size_MHz": 10.1, "highest_NQR_line_MHz": 2.9}, "N": {"Vzz_1e21_V_per_m2": -10.0, "asymmetry": 0.05, "Vzz_axis": "at 83° to its shortest bond (to C)", "isotope": "14N", "quadrupole_coupling_size_MHz": 4.94, "highest_NQR_line_MHz": 3.77}}}, "ground_state": {"method": "r²SCAN+rVV10", "program": "dft", "energy_above_hull_meV_per_atom": 148, "magnetic_order": "none"}, "notes_on_the_results": {"notes": ["Among the atoms of N, Vzz lies along 2 different directions.", "By Löwdin's projections, N's p orbital along the axis of Vzz holds 1.63 electrons, and the two across it 1.17 each on average. These counts move charge from anions to cations, so they compare only between sites with like neighbours, and to about 0.03 electron. In our tests such counts followed large changes of a gradient, but not always those of about 10%.", "Where the asymmetry is near 1, Vzz's sign and axis say little.", "The remaining notes are on the crystal's structure and ground state.", "Its volume ends 6% smaller than in the measured structure from which it began. The calculation leaves out thermal and zero-point expansion."]}, "run_times": {"this_property": ["r²SCAN+rVV10 single point with electric field gradients (62 atoms, 90 k-points): 26 s on 16 vCPUs (AMD EPYC).", "r²SCAN+rVV10 single point (62 atoms, 90 k-points): 35 s on 16 vCPUs (AMD EPYC).", "Together these used 16 vCPU-minutes."]}}